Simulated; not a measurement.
{"formula": "Ca2PtGa", "space_group": "R3m", "property": "one free layer's structure and bands, and the energy to peel it off the crystal", "method": {"name": "r²SCAN+rVV10", "program": "dft", "known_error": "In our tests its exfoliation energies lay within the wide scatter of measurements for three crystals and 35% under the one measurement for a fourth, and of gapless layers only graphene has been compared, whose work function it put 0.3 eV too low."}, "notes": ["The layer's values leave out spin–orbit coupling.", "The layer was relaxed with about 14 Å of vacuum between its images, keeping its symmetry, and wasn't tested for distortions or unstable vibrations. Its cell is converged to about 0.3% by its stress, with any steps made between relaxations in fixed cells.", "The space group and the ground state are the bulk crystal's, as are the sizes of the errors in the later notes, though their warnings about the method hold for the layer too."], "caution": "Some of these results are doubtful; see the notes after them.", "structure": {"free_layer": {"layer_group_in_its_standard_setting": "p-6m2", "cell": {"a": 4.363, "b": 4.363, "gamma": 120.0}, "columns": ["element", "x", "y", "height_Å"], "atoms": [["Ca", 0.0, 0.0, -1.73], ["Ca", 0.0, 0.0, 1.73], ["Pt", 0.3333, 0.6667, 0.0], ["Ga", 0.6667, 0.3333, 0.0]], "relaxed_in": "r²SCAN+rVV10"}, "bulk_crystal": {"cell": {"a": 4.325, "c": 21.119}, "sites": [["Ca", "3a", 0, 0, 0], ["Ca", "3a", 0, 0, 0.1719], ["Pt", "3a", 0, 0, 0.4188], ["Ga", "3a", 0, 0, 0.7529]], "relaxed_in": "r²SCAN+rVV10", "starting_structure": "a guess, made by putting other elements into a known structure and scaling its cell"}}, "values": {"exfoliation_energy_meV_per_Å2": 42.0, "exfoliation_energy_meV_per_atom": 170, "layer_band_gap_eV": 0.0, "layer_states_at_fermi_level_per_eV_per_atom": 0.83, "layer_work_function_eV": 2.69, "layer_magnetic_order": "none", "layer_thickness_between_outermost_nuclei_Å": 3.46, "layer_strain_when_freed_percent": 0.9, "layer_spacing_in_the_crystal_Å": 7.04, "shortest_contact_between_layers_Å": 4.23}, "ground_state": {"method": "r²SCAN+rVV10", "program": "dft", "energy_above_hull_meV_per_atom": 100, "magnetic_order": "none"}, "notes_on_the_results": {"notes": ["Those differ slightly, which adds to the error of any difference between the runs, and can by itself fail a check.", "The shortest contact between the crystal's layers is Ca–Ca, which may be partly a chemical bond, unlike those in the van der Waals crystals of our tests."]}, "run_times": {"this_property": ["r²SCAN+rVV10 single point (4 atoms, 1,690 k-points): 47 s on 4 vCPUs (AMD EPYC).", "r²SCAN+rVV10 single point (4 atoms, 1,690 k-points): 24 s on 16 vCPUs (AMD EPYC).", "r²SCAN+rVV10 single point, 4 runs (4 atoms, 169 k-points, cell with vacuum): from 15 s to 2.8 min (spin-polarised) on 4 vCPUs (AMD EPYC), summing to 6.0 min.", "r²SCAN+rVV10 relaxation in a fixed cell, 3 runs (4 atoms, 169 k-points, cell with vacuum): from 47 s (3 steps) to 58 s (4 steps) on 4 vCPUs (AMD EPYC), summing to 2.6 min.", "r²SCAN+rVV10 single point with band energies (4 atoms, 169 k-points, bands at 90 k-points, cell with vacuum): 35 s on 4 vCPUs (AMD EPYC).", "Together these used 47 vCPU-minutes."]}}